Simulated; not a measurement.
{"formula": "HfGeO4", "space_group": "I4_1/amd", "property": "orbital make-up of the electronic states", "method": {"name": "r²SCAN, with Löwdin's projections of the states", "program": "our DFT code", "known_error": "In our tests on 61 crystals, our DFT code and VASP agreed within 0.05 eV on a centre and 1 point on a share nine times in ten, but another choice of orbitals often changes a share by 10 to 60% of itself, and typically moves a centre by 0.1 eV, or by 0.3 for an early metal's d and 0.7 for a metal's p."}, "notes": ["Our DFT code projects the states on free atoms' orbitals, made orthogonal by Löwdin's method, and our own script averages over energy, so counts and shares are approximate.", "A shell's centre is the mean energy of the middle 80% of its filled states, over all its element's atoms, and its marks are the means around their 10% and 90% points. Its count includes its share of the bonds, so a formally empty shell has one too.", "What a shell has below the lowest energy that is counted, as in the 2s bands of N, O and F, is left out, so its count can be short.", "Energies are from the valence-band top, and states are counted down to −12 eV, or −17 for Ge 4s. A shell may have gaps between its marks, so its centre is a mean and needn't be a level. Weight in a distant band can pull a mark far out, and the centre too.", "The shares of the highest filled and the lowest empty state are means over any states that are degenerate with them. Those within 0.3 eV can differ, since a flatter band nearby can outweigh that state.", "These states are calculated without spin–orbit coupling, which would split Hf 5d.", "The remaining notes are on the crystal's structure and ground state.", "The gap in r²SCAN is typically 20 to 30% too narrow, by our tests."], "caution": "Some of these results are doubtful; see the notes after them.", "structure": {"origin_choice": 2, "cell": {"a": 6.671, "c": 6.258}, "sites": [["Hf", "4a", 0, 0.75, 0.125], ["Ge", "4b", 0, 0.25, 0.375], ["O", "16h", 0, 0.0624, 0.1814]], "relaxed_in": "r²SCAN", "starting_structure": "a calculated one from the Open Quantum Materials Database"}, "values": {"filled_shells": {"Hf 5d": {"electrons_per_atom": 1.6, "centre_eV": -3.03, "lower_mark_eV": -5.4, "upper_mark_eV": -1.2}, "Ge 4s": {"electrons_per_atom": 0.5, "centre_eV": -6.67, "lower_mark_eV": -7.5, "upper_mark_eV": -4.0}, "Ge 4p": {"electrons_per_atom": 0.9, "centre_eV": -3.76, "lower_mark_eV": -5.0, "upper_mark_eV": -1.8}, "O 2p": {"electrons_per_atom": 5.0, "centre_eV": -2.16, "lower_mark_eV": -5.2, "upper_mark_eV": -0.4}}, "shares_within_0.3_eV_of_the_valence_band_top_percent": {"O 2p": 98, "Hf 5d": 1, "the rest": 1}, "shares_within_0.3_eV_of_the_conduction_band_bottom_percent": {"Ge 4s": 36, "O 2p": 15, "Hf 5d": 5, "Ge 4p": 1, "the rest": 43}, "shares_of_the_highest_filled_state_percent": {"O 2p": 99, "the rest": 1}, "shares_of_the_lowest_empty_state_percent": {"Ge 4s": 36, "O 2p": 13, "Hf 5d": 3, "the rest": 48}}, "ground_state": {"method": "r²SCAN", "program": "our DFT code", "energy_above_hull_meV_per_atom": 20, "magnetic_order": "none"}, "notes_on_the_results": {"notes": ["The rest of the states lies in shells that aren't named, such as most elements' outer s, or in no orbital, as between the atoms. At the conduction-band bottom it is so large that the named shells are a poor description. Most metals' empty p shells aren't projected on, so their neighbours' counts and shares take in part of that weight.", "The remaining notes are on the crystal's structure and ground state.", "The crystal lies 20 meV per atom above another structure of this formula, a measured one (COD 1001684) in space group I4_1/a."]}, "run_times": {"this_property": ["Our DFT code, r²SCAN single point with density of states (12 atoms, 6×6×6 k-mesh, 12×12×12 k-mesh for the density of states): 11 s on 16 vCPUs (AMD EPYC)."]}}